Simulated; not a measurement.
{"film": "organosilicate glass (SiCOH) with one methyl group to each Si", "guest": "Sb", "method": "Plane-wave PAW DFT in our DFT code, at Γ, in fixed periodic cells with one added atom of the guest. Many starts were proposed by a learned potential, and r²SCAN found every structure here, with a cutoff of 330 eV, coarse grids and a held total spin. Energies are single points at those structures, with a free spin and the program's search for lower electronic states, in r²SCAN, r²SCAN+rVV10 and PBEsol at 570 eV, and in HSE06 and DD-PBE0 at 510 eV. (The cutoffs are smooth, and the program's warnings quote their upper ends, 10% higher.) Another method may prefer another site, spin or path than r²SCAN's. DD-PBE0 is PBE0 with 1/ε∞ of exact exchange, here 0.47. A full shell with a wide gap was tested for a magnetic state only in r²SCAN. There is no spin–orbit coupling, and no thermal or zero-point term. A cell's highest filled and lowest empty Kohn–Sham levels are given where they lie at the guest, shifted for its images, which can put them outside the gap.", "cells": "The film is modelled by 5 periodic cells, with no surface, which were chosen from 12 for a low energy and a wide gap. Each was built from chosen groups, with no dangling bond, by Wooten, Winer and Weaire's bond switching on our own rough springs, at a chosen 1.3 g/cm³, so its chemistry is assumed, and a deposited film has more defects. The learned potential PET-MAD-S 1.6 then relaxed each, with or without a brief anneal, and kept whichever of 70 or more local disturbances lowered it, and r²SCAN+rVV10 relaxed it to zero stress. This record uses 3 of them.", "check_against_measurements": "We found no measured energy of solution or charge level to check these against. Ten ions' bonds in silica, two silicate glasses and As₂Se₃ were a mean of 3.7% from those in X-ray absorption, and mostly too long, which missed our mark of 3%. The measured ions have compensating charges nearby, which these lack, and six are in a glass of another composition.", "known_errors": "Cells scatter by a median 0.14 eV, and in 10 trials another seed's first search moved the stablest energy by a mean of 0.15 eV (each about 6% of a typical one), and at worst by 0.65 eV. In cells four times as large, 9 energies at charge +1 moved by a mean of 0.02 eV (about 1%), 16 at +2 by 0.10 eV (2%), and 10 at higher charges by 0.25 eV (5%), and at worst by 0.53 eV. About a tenth of charged sites have a potential that is centred away from the guest, and can be further off. VASP's r²SCAN, at the same structures, differed from 21 energies of solution by a mean of 0.04 eV (1.5%). A search twice as hard found a site over 0.1 eV lower for 16 of 81 charges, and ended that much higher for 3. Real films have rarer and deeper sites, and other defects, than a few small cells do, and their density may differ.", "film_alone": {"atoms_in_a_cell": {"Si": 22, "C": 22, "O": 33, "H": 66}, "density_g_per_cm3": 1.5, "r²SCAN_permittivity_at_Γ_as_a_median_of_three_cells": {"static": 3.07, "optical": 2.14}, "gap_at_Γ_eV": {"r²SCAN": 6.06, "r²SCAN+rVV10": 5.91, "PBEsol": 5.47, "HSE06": 6.88, "DD-PBE0": 9.55}}, "definitions": "An energy of solution is that of moving one atom from its own crystal (rhombohedral Sb, relaxed in each semilocal method on a dense mesh), or from the vacuum, to the lowest site found in a cell. Any electrons go to or from the middle of that method's gap. A real contact sets another Fermi level, and each eV higher adds the charge × 1 eV, so a negative energy needn't mean that the metal dissolves. A charge is the whole cell's, and needn't be the guest's oxidation state. Its images are corrected by Kumagai and Oba's scheme. Charges from −1 to +2 were tried. A learned potential relaxed over 100 starts in a cell, in its voids and its bonds, and at each charge r²SCAN relaxed the lowest few and some others. The guest replaces no atom, so a slow reaction with the film could end lower. A charge has values only if r²SCAN leaves no loose electron, hole or spin in the film in at least half of the cells, though the film's own bonds may take up or give a pair of electrons. A level under 0 or over the gap lies in a band. Two of the film's atoms count as bonded up to 0.33 Å over their covalent radii's sum, unless both are Si, Ge, B or P and they share two or more N, O or C neighbours. A bond is listed as broken or made only if their distance also changes by over 0.5 Å, and a metal's contacts with metals, Si or Ge aren't listed.", "stablest_charge_at_mid-gap": {"r²SCAN": "0", "r²SCAN+rVV10": "0", "PBEsol": "0", "HSE06": "0", "DD-PBE0": "0"}, "its_mean_energy_of_solution_eV": {"from_its_crystal": {"r²SCAN": 2.11, "r²SCAN+rVV10": 2.04, "PBEsol": 2.38}, "from_the_free_atom": {"r²SCAN": -0.43, "r²SCAN+rVV10": -0.75, "PBEsol": -0.72, "HSE06": -0.2, "DD-PBE0": -0.11}}, "references'_moments_μB": {"the_free_atom": 3.0}, "mean_charge_levels_over_the_valence_edge_eV": {"r²SCAN": {"+2/+1": 0.13, "+1/0": 2.08, "0/−1": 4.41}, "r²SCAN+rVV10": {"+2/+1": 0.15, "+1/0": 2.1, "0/−1": 4.38}, "PBEsol": {"+2/+1": 0.08, "+1/0": 2.13, "0/−1": 3.91}, "HSE06": {"+2/+1": 0.79, "+1/0": 2.77, "0/−1": 5.08}, "DD-PBE0": {"+2/+1": 2.29, "+1/0": 4.3, "0/−1": 6.76}}, "methods_agree_on": {"the_stablest_charge": true, "the_sign_from_its_crystal": true, "the_sign_from_the_free_atom": true}, "by_charge": {"−1": {"mean_from_its_crystal_eV": {"r²SCAN": 3.5, "r²SCAN+rVV10": 3.46, "PBEsol": 3.56}, "mean_from_the_free_atom_eV": {"r²SCAN": 0.96, "r²SCAN+rVV10": 0.67, "PBEsol": 0.46, "HSE06": 1.44, "DD-PBE0": 1.87}, "r²SCAN_lowest_sites": {"cell 1": {"from_its_crystal_eV": 3.56, "charge_correction_in_that_eV": 0.58, "film's_bonds_changed": {"broken": {"Si–C": 1}}, "neighbours_Å": "C 2.22, Si 2.50", "guest's_Bader_charge_e": -0.18, "cell's_moment_μB": 0, "highest_filled_level": {"over_the_film's_valence_edge_eV": 5.31, "share_on_the_guest": 0.6}, "atoms_within_3.6_Å_of_the_guest_xyz": "C 0.00 -0.72 2.10; Si 2.05 -1.26 -0.68; H -0.96 -0.45 2.54; H 0.12 -1.80 2.14; H 0.80 -0.26 2.68; H -2.35 -1.84 1.02; H -3.21 0.48 0.45; H 1.34 2.81 -1.33; H -0.98 -1.40 -2.94; H 2.63 0.73 2.08; H 1.63 -0.61 -3.03; H -0.17 1.92 3.00; C 2.52 -0.77 -2.42; O 3.43 -1.03 0.23"}, "cell 2": {"from_its_crystal_eV": 3.4, "charge_correction_in_that_eV": 0.56, "film's_bonds_changed": {"broken": {"Si–C": 1}}, "neighbours_Å": "C 2.22, Si 2.50", "guest's_Bader_charge_e": -0.12, "cell's_moment_μB": 0, "highest_filled_level": {"over_the_film's_valence_edge_eV": 4.95, "share_on_the_guest": 0.56}, "atoms_within_3.6_Å_of_the_guest_xyz": "C 0.95 -1.91 -0.61; Si 1.84 0.73 1.54; H 1.06 -1.92 -1.69; H 0.33 -2.75 -0.32; H 1.93 -2.03 -0.16; H -0.88 -0.31 -2.79; H 0.49 -2.28 1.90; H -2.06 2.35 0.25; H -1.24 -1.09 2.69; H -0.23 1.77 -2.76; H -3.16 -0.66 -0.62; O 2.73 -0.50 2.16; O 1.36 1.62 2.85; O 3.01 1.70 0.86; H 3.22 -0.63 -1.38"}, "cell 3": {"from_its_crystal_eV": 3.54, "charge_correction_in_that_eV": 0.55, "film's_bonds_changed": {"broken": {"Si–C": 1}}, "neighbours_Å": "C 2.21, Si 2.49", "guest's_Bader_charge_e": -0.14, "cell's_moment_μB": 0, "highest_filled_level": {"over_the_film's_valence_edge_eV": 5.23, "share_on_the_guest": 0.59}, "atoms_within_3.6_Å_of_the_guest_xyz": "C 1.39 -1.04 1.36; Si -1.00 1.46 1.76; H 2.27 -1.33 0.80; H 0.92 -1.94 1.77; H 1.69 -0.38 2.17; H -0.95 0.38 -2.65; H -2.17 -1.97 -1.08; H 2.14 -0.69 -2.19; H 1.18 -2.90 -0.69; H 1.97 2.24 1.39; O -0.28 1.24 3.21; O -0.88 3.10 1.49; H -3.12 0.45 -1.64; O -2.63 1.33 2.06"}}}, "0": {"mean_from_its_crystal_eV": {"r²SCAN": 2.11, "r²SCAN+rVV10": 2.04, "PBEsol": 2.38}, "mean_from_the_free_atom_eV": {"r²SCAN": -0.43, "r²SCAN+rVV10": -0.75, "PBEsol": -0.72, "HSE06": -0.2, "DD-PBE0": -0.11}, "r²SCAN_lowest_sites": {"cell 1": {"from_its_crystal_eV": 2.09, "film's_bonds_changed": {"broken": {"Si–C": 1}}, "neighbours_Å": "C 2.18, Si 2.59", "guest's_Bader_charge_e": 0.28, "cell's_moment_μB": 1.0, "guest's_Hirshfeld_moment_μB": 0.8, "highest_filled_level": {"over_the_film's_valence_edge_eV": 2.0, "share_on_the_guest": 0.69}, "lowest_empty_level": {"over_the_film's_valence_edge_eV": 3.78, "share_on_the_guest": 0.64}, "atoms_within_3.6_Å_of_the_guest_xyz": "C -0.03 -0.80 2.02; Si 2.12 -1.29 -0.75; H -0.96 -0.51 2.50; H 0.82 -0.41 2.58; H 0.04 -1.89 1.99; H -2.60 -1.74 1.05; H 2.56 0.75 2.08; H -3.38 0.53 0.39; H 1.27 2.91 -1.55; O 3.39 -0.98 0.23; H -1.16 -1.24 -3.12; O 1.90 -2.92 -0.74; H -0.27 1.88 3.05"}, "cell 2": {"from_its_crystal_eV": 2.12, "film's_bonds_changed": {"broken": {"C–H": 1}}, "neighbours_Å": "H 1.72, C 2.18", "guest's_Bader_charge_e": 0.73, "cell's_moment_μB": 1.0, "guest's_Hirshfeld_moment_μB": 0.79, "highest_filled_level": {"over_the_film's_valence_edge_eV": 1.93, "share_on_the_guest": 0.61}, "lowest_empty_level": {"over_the_film's_valence_edge_eV": 3.8, "share_on_the_guest": 0.57}, "atoms_within_3.6_Å_of_the_guest_xyz": "H -0.60 -0.97 1.29; C -0.98 -1.18 -1.54; H -1.27 -0.46 -2.30; H -0.21 -1.82 -1.99; H 2.01 -0.74 2.25; H 1.85 -2.51 -0.13; H -0.69 3.08 0.46; Si -2.43 -2.16 -0.94; H 3.37 -0.69 0.12; H -3.20 -0.81 0.99; H 0.78 3.18 1.42; H 0.44 -3.55 -0.35"}, "cell 3": {"from_its_crystal_eV": 2.13, "film's_bonds_changed": {"broken": {"C–H": 1}}, "neighbours_Å": "H 1.71, C 2.18", "guest's_Bader_charge_e": 0.72, "cell's_moment_μB": 1.0, "guest's_Hirshfeld_moment_μB": 0.8, "highest_filled_level": {"over_the_film's_valence_edge_eV": 1.86, "share_on_the_guest": 0.61}, "lowest_empty_level": {"over_the_film's_valence_edge_eV": 3.71, "share_on_the_guest": 0.58}, "atoms_within_3.6_Å_of_the_guest_xyz": "H -1.46 0.78 -0.46; C 0.68 1.70 1.18; H 1.62 1.40 1.63; H -0.04 1.84 1.99; H 2.91 -0.90 0.28; H -0.66 1.03 -2.86; H -1.22 -0.94 2.74; H 2.87 0.09 -1.81; Si 0.84 3.29 0.25; O 1.37 2.99 -1.26"}}}, "+1": {"mean_from_its_crystal_eV": {"r²SCAN": 3.06, "r²SCAN+rVV10": 2.89, "PBEsol": 2.98}, "mean_from_the_free_atom_eV": {"r²SCAN": 0.52, "r²SCAN+rVV10": 0.1, "PBEsol": -0.12, "HSE06": 0.48, "DD-PBE0": 0.36}, "r²SCAN_lowest_sites": {"cell 1": {"from_its_crystal_eV": 3.04, "charge_correction_in_that_eV": 0.49, "film's_bonds_changed": {"broken": {"C–H": 1}}, "neighbours_Å": "H 1.71, C 2.17, O 2.34, O 2.43", "guest's_Bader_charge_e": 1.41, "cell's_moment_μB": 0, "highest_filled_level": {"over_the_film's_valence_edge_eV": -0.9, "share_on_the_guest": 0.35}, "lowest_empty_level": {"over_the_film's_valence_edge_eV": 3.73, "share_on_the_guest": 0.43}, "atoms_within_3.6_Å_of_the_guest_xyz": "H -0.84 1.15 -0.95; C -0.23 -1.51 -1.53; O -2.02 -0.38 1.11; O 1.76 0.28 -1.65; H -1.15 -1.36 -2.08; H -0.22 -2.52 -1.12; Si 1.31 -1.11 -2.48; O -1.49 2.08 1.67; H 0.97 3.00 -0.16; H 0.31 -1.57 2.97; H 0.76 1.03 3.13; H 2.37 2.32 0.69; Si -2.46 0.88 2.16; C 2.03 2.78 -0.24; H -0.84 -3.25 0.82; H 1.97 -1.03 2.69; Si 2.46 1.79 -1.72; Si -2.88 -1.83 0.87"}, "cell 2": {"from_its_crystal_eV": 3.13, "charge_correction_in_that_eV": 0.51, "film's_bonds_changed": {"broken": {"C–H": 1}}, "neighbours_Å": "H 1.72, C 2.16, O 2.22", "guest's_Bader_charge_e": 1.4, "cell's_moment_μB": 0, "lowest_empty_level": {"over_the_film's_valence_edge_eV": 2.83, "share_on_the_guest": 0.49}, "atoms_within_3.6_Å_of_the_guest_xyz": "H 0.24 -0.25 1.68; C 1.15 -1.76 -0.50; O -1.97 -0.99 0.19; H 2.16 -1.49 -0.19; H 1.15 -1.83 -1.59; H -1.65 2.02 -1.57; O -1.45 -2.02 -2.07; O -2.63 1.08 1.56; H 0.67 1.00 -3.03; Si -2.06 -2.49 -0.65; Si 0.61 -3.35 0.29; Si -3.19 -0.40 1.24; O 2.88 1.64 -0.94; H -0.15 2.84 -1.99; O -1.02 -3.43 0.15"}, "cell 3": {"from_its_crystal_eV": 3.01, "charge_correction_in_that_eV": 0.51, "film's_bonds_changed": {"broken": {"C–H": 1}}, "neighbours_Å": "H 1.72, C 2.16, O 2.35, O 2.59", "guest's_Bader_charge_e": 1.4, "cell's_moment_μB": 0, "lowest_empty_level": {"over_the_film's_valence_edge_eV": 3.36, "share_on_the_guest": 0.48}, "atoms_within_3.6_Å_of_the_guest_xyz": "H 1.24 0.77 0.90; C -1.27 -0.25 1.72; O -0.67 2.24 -0.29; O 0.74 -2.02 1.45; H -2.19 -0.74 1.39; H -1.50 0.70 2.20; O -2.05 0.80 -1.82; Si -0.13 -1.34 2.69; H 2.53 0.55 -1.59; H 1.27 1.55 -2.33; Si -2.08 2.32 -1.24; C 2.33 1.50 -2.09; Si 0.18 3.54 0.39"}}}, "+2": {"mean_from_its_crystal_eV": {"r²SCAN": 5.96, "r²SCAN+rVV10": 5.7, "PBEsol": 5.64}, "mean_from_the_free_atom_eV": {"r²SCAN": 3.42, "r²SCAN+rVV10": 2.91, "PBEsol": 2.54, "HSE06": 3.13, "DD-PBE0": 2.84}, "r²SCAN_lowest_sites": {"cell 1": {"from_its_crystal_eV": 5.96, "charge_correction_in_that_eV": 2.07, "film's_bonds_changed": "none", "neighbours_Å": "O 2.28, O 2.28, O 2.45, O 2.52", "guest's_Bader_charge_e": 1.44, "cell's_moment_μB": 1.0, "guest's_Hirshfeld_moment_μB": 0.73, "highest_filled_level": {"over_the_film's_valence_edge_eV": -0.89, "share_on_the_guest": 0.63}, "lowest_empty_level": {"over_the_film's_valence_edge_eV": 0.84, "share_on_the_guest": 0.65}, "atoms_within_3.6_Å_of_the_guest_xyz": "O -1.57 -0.47 1.58; O -1.57 0.22 -1.64; O 0.77 0.01 2.32; O 2.06 -0.15 -1.45; O 0.45 1.62 -2.40; Si -0.75 0.05 2.98; O 2.98 0.12 0.96; Si -1.17 1.60 -2.53; Si 3.09 -0.86 -0.34; O -1.56 2.68 0.91; Si -2.32 -1.29 -1.87; O 2.42 -2.26 0.09; O -2.91 -1.56 -0.38; O -1.09 -2.26 -2.19; Si 2.04 1.23 -2.38; Si -2.72 -1.66 1.22; Si 2.42 0.30 2.48"}, "cell 2": {"from_its_crystal_eV": 5.85, "charge_correction_in_that_eV": 1.53, "film's_bonds_changed": {"broken": {"Si–C": 2}, "made": {"Si–O": 1}}, "neighbours_Å": "C 2.12, C 2.14, Si 2.63", "guest's_Bader_charge_e": 0.8, "cell's_moment_μB": 1.0, "guest's_Hirshfeld_moment_μB": 0.66, "highest_filled_level": {"over_the_film's_valence_edge_eV": -1.24, "share_on_the_guest": 0.51}, "lowest_empty_level": {"over_the_film's_valence_edge_eV": 0.29, "share_on_the_guest": 0.54}, "atoms_within_3.6_Å_of_the_guest_xyz": "C 0.43 -0.62 -1.99; C 0.57 2.06 0.14; Si -2.60 -0.29 0.27; H -0.42 -1.20 -2.33; H 0.59 0.27 -2.59; H -0.13 2.56 0.80; H 0.54 2.49 -0.86; H 1.58 2.12 0.55; H 1.33 -1.22 -2.01; H 2.66 0.94 -1.09; H 3.02 -0.59 -0.25; O -3.13 1.18 -0.11; O -2.96 -1.40 -0.83; H 2.05 0.57 2.79; C 3.45 0.25 -0.79"}, "cell 3": {"from_its_crystal_eV": 6.06, "charge_correction_in_that_eV": 2.02, "film's_bonds_changed": "none", "neighbours_Å": "O 2.30, O 2.34, O 2.36, O 2.44, O 2.54", "guest's_Bader_charge_e": 1.44, "cell's_moment_μB": 1.0, "guest's_Hirshfeld_moment_μB": 0.75, "highest_filled_level": {"over_the_film's_valence_edge_eV": -1.08, "share_on_the_guest": 0.62}, "lowest_empty_level": {"over_the_film's_valence_edge_eV": 0.68, "share_on_the_guest": 0.62}, "atoms_within_3.6_Å_of_the_guest_xyz": "O 2.09 0.62 0.74; O 0.04 1.46 1.83; O 0.97 -1.28 -1.73; O -1.38 -0.47 -1.95; O -2.20 0.68 1.07; H -1.34 2.45 -0.73; Si 1.68 1.64 2.01; Si -0.43 -1.66 -2.60; Si -1.54 1.40 2.41; H 0.04 -2.17 2.52; Si -2.51 0.76 -2.16; C -1.74 2.39 -1.74; Si 3.45 0.64 -0.30; Si 2.50 -2.01 -1.59"}}}}, "run_times": ["the guest's starting places, by geometry alone, 3 runs: 58 to 59 s each on 4 vCPUs (Intel Xeon).", "relaxations with a learned potential, and not DFT, 24 runs (144 atoms): 4 to 40 s each on one shared H100.", "relaxations at each charge, in r²SCAN at the searches' cutoff, in our DFT code, 3 runs (144 atoms): 4,036 to 4,786 s each on 8 vCPUs (AMD EPYC 9755).", "single points in r²SCAN, then r²SCAN+rVV10, then PBEsol, with the search for lower states, in our DFT code, 15 runs (143 to 144 atoms): 48 to 742 s each on 8 vCPUs (AMD EPYC, Intel Xeon).", "single points in HSE06, then DD-PBE0, with the search for lower states, in our DFT code, 3 runs (143 atoms): 13 to 17 s each on one H200.", "single points in HSE06, then DD-PBE0, with the search for lower states, in our DFT code, 12 runs (144 atoms): 23 to 38 s each on one H100.", "relaxations of the film with the guest taken out, in r²SCAN at the searches' cutoff, in our DFT code, 3 runs (143 atoms): 537 to 745 s each on 4 vCPUs (Intel Xeon).", "single points in r²SCAN, with the search for lower states, in our DFT code, 2 runs (143 atoms): 68 to 90 s each on 8 vCPUs (AMD EPYC, Intel Xeon).", "the free atom in r²SCAN, in our DFT code (1 atoms): 38 s on 8 vCPUs (AMD EPYC).", "the free atom in r²SCAN+rVV10, in our DFT code (1 atoms): 64 s on 8 vCPUs (AMD EPYC).", "the free atom in PBEsol, in our DFT code (1 atoms): 25 s on 8 vCPUs (AMD EPYC).", "the free atom in HSE06, in our DFT code (1 atoms): 30 s on 8 vCPUs (AMD EPYC).", "the free atom in DD-PBE0, in our DFT code (1 atoms): 51 s on 8 vCPUs (AMD EPYC).", "the guest's own crystal, relaxed in r²SCAN, in our DFT code (2 atoms): 23 s on 8 vCPUs (AMD EPYC).", "the guest's own crystal, relaxed in r²SCAN+rVV10, in our DFT code (2 atoms): 21 s on 8 vCPUs (AMD EPYC).", "the guest's own crystal, relaxed in PBEsol, in our DFT code (2 atoms): 15 s on 8 vCPUs (AMD EPYC)."]}